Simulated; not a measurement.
{"series": "Ir through openings in monolayer h-BN", "what_changes": "the opening", "about": "These values are gathered from the members' own records, and the series may have further members that aren't given here. A pair of members is compared in the methods that have both. The methods disagree on it if two put it in opposite orders, each by more than any stated margin, and it's otherwise too close to tell if one is within that margin. Signs are counted likewise. A percentage is null where the mean size is within the margin. Agreement between methods doesn't show that they're right.", "quantities": [{"quantity": "the barrier for one neutral atom to pass through, from where it lands on the upper face (0 where it falls into the opening; a low one can hide a deep trap, as it leaves out the energy to get away), in eV"}, {"quantity": "the atom's binding energy in the deepest minimum that was found at the opening with the sheet's atoms in their places, from the free atom (positive where it binds), in eV", "methods_and_checks": ["Plane-wave PAW DFT in our DFT code, on a neutral, free-standing sheet. r²SCAN+rVV10 (in TaS₂ and NbS₂, rev-vdW-DF2) relaxed the minima and paths, which the learned potential PET-MAD-S 1.6 proposed, and the other functionals are single points at its structures. The barriers are unchecked, as we found no measured one for a metal's passage through a known opening. Against related measurements, mostly on supported sheets or bulk crystals, r²SCAN+rVV10 missed two of our marks. Taking a top under the free atom's energy plus 0.3 eV as passable, it gave 4 of 5 reported outcomes (3 of them inferred with DFT's help), but not the only one that was blocked, Au at bilayer silica. For K on graphene it gave a binding 46% (0.46 eV) stronger, and a height just over 7% lower, than those on graphite, against marks of 25% and 7%. It met our marks on 6 bond lengths in graphene's holes (1.2% off on average; 4 are EXAFS fits of N-doped carbon powders) and on adatoms' sites and magnetism (5 of 6 right, but not Co's site). The search can miss a lower path or minimum. A second one, with other random starts and twice the effort, moved 5 of 58 random cases' barriers by over 0.1 eV: one down by 0.4 eV (53%), and four up by 8 to 14%. Another learned potential led DFT to a barrier over 0.1 eV lower in 2 of 27 (by 4 to 5%), and to such a deeper minimum in 1 of 28 (by 7% of its binding). Cells about twice as large moved 10 barriers by 0.05 eV on average (1.5% of their mean, but 45% of the smallest), and their binding energies by up to 7%, though the cases that depend most on the k-mesh weren't among them. In 4 cases VASP, on the same structures, differed by up to 0.02 eV in the barrier (at most 8%) and up to 0.13 eV in the binding energy (29% of that one)."], "members": [{"member": "a 21.8° tilt boundary of pentagons and heptagons, with B–B bonds", "r²SCAN+rVV10": 3.32, "HSE06+rVV10": 3.03, "rev-vdW-DF2": 3.54, "RPBE": 2.92}, {"member": "a 21.8° tilt boundary of pentagons and heptagons, with N–N bonds", "r²SCAN+rVV10": 2.3, "HSE06+rVV10": 1.92, "rev-vdW-DF2": 2.62, "RPBE": 2.04}, {"member": "no defect", "r²SCAN+rVV10": 1.06, "HSE06+rVV10": 0.9, "rev-vdW-DF2": 0.99, "RPBE": 0.23}, {"member": "a single B vacancy", "r²SCAN+rVV10": 9.24, "HSE06+rVV10": 9.48, "rev-vdW-DF2": 9.65, "RPBE": 8.62}, {"member": "a single B vacancy whose 3 rim atoms are replaced by O", "note": "In its deepest minimum the guest has opened a bond of the sheet, and pushed one O 2.5 Å from its site. That minimum still counts, as each atom keeps at least half of its bonds.", "r²SCAN+rVV10": 1.52, "HSE06+rVV10": 1.21, "rev-vdW-DF2": 1.79, "RPBE": 0.96}, {"member": "a single N vacancy", "r²SCAN+rVV10": 8.84, "HSE06+rVV10": 8.71, "rev-vdW-DF2": 8.92, "RPBE": 7.93}, {"member": "a divacancy", "r²SCAN+rVV10": 9.29, "HSE06+rVV10": 9.24, "rev-vdW-DF2": 9.35, "RPBE": 8.23}, {"member": "a four-atom hole (one B and its three neighbours)", "r²SCAN+rVV10": 5.92, "HSE06+rVV10": 5.85, "rev-vdW-DF2": 5.72, "RPBE": 4.73}, {"member": "a four-atom hole (one N and its three neighbours)", "r²SCAN+rVV10": 8.85, "HSE06+rVV10": 8.38, "rev-vdW-DF2": 7.95, "RPBE": 6.65}, {"member": "a four-atom hole (one N and its three neighbours) whose 6 rim atoms are replaced by O", "r²SCAN+rVV10": 0.77, "HSE06+rVV10": 0.56, "rev-vdW-DF2": 0.58, "RPBE": -0.03}, {"member": "a four-atom hole (one N and its three neighbours) whose 6 rim atoms each carry one H", "note": "In r²SCAN+rVV10 a minimum with an atom of the sheet out of its place lies 1.61 eV deeper.", "r²SCAN+rVV10": 1.25, "HSE06+rVV10": 1.15, "rev-vdW-DF2": 1.52, "RPBE": 0.69}, {"member": "a six-atom hole (one ring)", "r²SCAN+rVV10": 7.13, "HSE06+rVV10": 6.93, "rev-vdW-DF2": 7.34, "RPBE": 6.54}, {"member": "a six-atom hole (one ring) whose 6 rim atoms each carry one H", "note": "In r²SCAN+rVV10 a minimum with an atom of the sheet out of its place lies 2.34 eV deeper. The top is a crossing of two electronic states, and not a smooth saddle. Other functionals would put that crossing elsewhere, so their single points there are probably too low.", "r²SCAN+rVV10": 1.38, "HSE06+rVV10": 1.14, "rev-vdW-DF2": 1.31, "RPBE": 0.64}], "agreement": {"margin": 0.1, "all methods": {"on_each_member's_sign": {"agree": 12, "disagree": 0, "too_close_to_tell": 1}, "on_each_pair's_order": {"agree": 73, "disagree": 1, "too_close_to_tell": 4}}, "HSE06+rVV10 against r²SCAN+rVV10": {"on_each_member's_sign": {"agree": 13, "disagree": 0}, "on_each_pair's_order": {"agree": 73, "disagree": 0, "too_close_to_tell": 5}, "mean_difference": -0.182, "mean_absolute_difference_as_percent_of_the_mean_size": 4.7, "mean_absolute_difference_in_changes_between_members_as_percent_of_their_mean_size": 4.8}, "rev-vdW-DF2 against r²SCAN+rVV10": {"on_each_member's_sign": {"agree": 13, "disagree": 0}, "on_each_pair's_order": {"agree": 75, "disagree": 1, "too_close_to_tell": 2}, "mean_difference": 0.0315, "mean_absolute_difference_as_percent_of_the_mean_size": 5.4, "mean_absolute_difference_in_changes_between_members_as_percent_of_their_mean_size": 8.8}, "RPBE against r²SCAN+rVV10": {"on_each_member's_sign": {"agree": 12, "disagree": 0, "too_close_to_tell": 1}, "on_each_pair's_order": {"agree": 75, "disagree": 0, "too_close_to_tell": 3}, "mean_difference": -0.825, "mean_absolute_difference_as_percent_of_the_mean_size": 17.6, "mean_absolute_difference_in_changes_between_members_as_percent_of_their_mean_size": 12.1}}}]}